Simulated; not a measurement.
{"material": "amorphous ScYO₃ on 4H-SiC", "family": "amorphous insulators on GaN and silicon carbide", "design": {"channel": "4H-SiC", "host": "Y", "guest": "Sc", "share": 0.5, "nitrogen": 0}, "what": "one cell of amorphous ScYO₃", "formula": "Sc20Y20O60", "method": "Quenched from the melt with the learned potential PET-MAD, which also gave the vibrations, and relaxed with its cell in r²SCAN (our DFT code). The gap with vibrations is from one snapshot, so its difference from the gap at rest is noisy. A gap is at Γ. It passes over one filled level for every 20 anions, and up to as many empty ones that are spread over fewer than ten atoms. The optical permittivity is from r²SCAN in VASP.", "check_against_measurements": {"summary": "Barriers for holes were compared with 18 photoemission values from three groups, mostly of simple oxides on GaN. A change of insulator within one group's values was 0.63 eV off, against 1.03 eV for predicting no change, but among the metal oxides alone it was hardly better than predicting no change. Barriers for electrons failed the same check (1.6 eV off, no better than no change), and oxynitrides, the interface's own dipole and the other properties are unchecked.", "properties": {"barrier for holes": {"bar": "missed, with an error in a change of 0.63 eV, where 0.5 was allowed and predicting no change gives 1.03", "least_change_taken_as_resolved": "0.65 eV"}}, "failed": {"barrier for electrons": "an error in a change of 1.63 eV, against a bar of 0.50 and 1.60 for predicting no change"}}, "known_limit": "Against 12 measured cases on GaN and SiC, ten of this method's conduction edges were within about 0.8 eV, as often high as low. MgO's was about 3 eV too low, and that of an oxide of Al and Ti 1.5 eV too high. So a change in the barrier for electrons between insulators was no better than predicting none.", "caveats": ["By our own rule, a cell is partly crystallised if its cations' strongest Bragg peak is over half a perfect crystal's. Glassy ones have 0.15 to 0.4 of it, and some lie between.", "The hybrid's gaps of these glasses can miss those of real films by about 2 eV either way. Silica's is 9.9 eV against a measured 8.9 (Afanas'ev and Stesmans, 2000), and MgO's barriers on GaN are 2.3 eV for holes and 0.1 for electrons, against a measured 1.2 and 2.8 (Supardan and colleagues, 2019)."], "quench_ps": 13.8, "partly_crystallised": true, "density_g_cm3": 4.362, "optical_permittivity_zz": 3.934, "gap_ev": {"r2scan": 3.86, "hse06": 4.881, "dielectric_dependent_pbe0": 5.659, "dielectric_dependent_pbe0_with_vibrations": 5.514}, "cations": {"Sc": {"anions_around": 5.5, "median_bond_angstrom": 2.094}, "Y": {"anions_around": 6.25, "median_bond_angstrom": 2.289}}, "largest_force_left_ev_angstrom": 0.035, "structure_from_learned_potential": {"lattice_angstrom": [[11.154, 0.0, 0.0], [0.0, 11.154, 0.0], [0.0, 0.0, 11.154]], "sites_fractional": [["Sc", 0.9856, 0.4403, 0.6494], ["O", 0.2167, 0.8763, 0.1923], ["O", 0.0255, 0.7333, 0.3598], ["Y", 0.0202, 0.3712, 0.3106], ["Sc", 0.17, 0.0292, 0.2958], ["Y", 0.6138, 0.8258, 0.4717], ["Y", 0.3997, 0.3467, 0.9362], ["Sc", 0.7914, 0.674, 0.6927], ["O", 0.9439, 0.5441, 0.0302], ["O", 0.9685, 0.2854, 0.1413], ["O", 0.6919, 0.5229, 0.1006], ["Sc", 0.2089, 0.8102, 0.0178], ["O", 0.4577, 0.9861, 0.2402], ["Y", 0.3355, 0.8828, 0.5827], ["O", 0.4572, 0.7242, 0.5202], ["Y", 0.5601, 0.3731, 0.1999], ["Sc", 0.2905, 0.5112, 0.1692], ["O", 0.6511, 0.785, 0.9724], ["Sc", 0.13, 0.2294, 0.0395], ["Y", 0.1833, 0.6408, 0.4392], ["O", 0.8878, 0.7972, 0.8033], ["O", 0.7316, 0.5796, 0.8334], ["Y", 0.3693, 0.5786, 0.6993], ["O", 0.1399, 0.5169, 0.2726], ["Y", 0.9042, 0.8812, 0.4055], ["Sc", 0.9293, 0.1998, 0.8208], ["O", 0.4466, 0.488, 0.0702], ["O", 0.6951, 0.8251, 0.6519], ["Y", 0.8147, 0.1529, 0.2552], ["Sc", 0.2009, 0.0239, 0.8421], ["Sc", 0.9656, 0.9719, 0.0816], ["O", 0.895, 0.2819, 0.6628], ["Y", 0.6541, 0.8874, 0.1419], ["O", 0.2205, 0.3856, 0.0556], ["Sc", 0.3862, 0.8082, 0.222], ["Sc", 0.5541, 0.0738, 0.3631], ["O", 0.5107, 0.4729, 0.8154], ["Sc", 0.663, 0.3859, 0.7792], ["O", 0.3758, 0.9935, 0.7406], ["O", 0.4101, 0.7669, 0.0546], ["Sc", 0.8232, 0.9389, 0.7084], ["O", 0.2709, 0.1935, 0.8999], ["O", 0.7071, 0.981, 0.3379], ["O", 0.566, 0.7461, 0.2749], ["O", 0.0545, 0.3231, 0.8692], ["Y", 0.0132, 0.1664, 0.542], ["Y", 0.8326, 0.7026, 0.9681], ["O", 0.8988, 0.0032, 0.5571], ["O", 0.3455, 0.2438, 0.6232], ["O", 0.7699, 0.7296, 0.4104], ["O", 0.7235, 0.2728, 0.132], ["O", 0.6276, 0.2323, 0.3503], ["Y", 0.1139, 0.5028, 0.9268], ["O", 0.0431, 0.0806, 0.9633], ["O", 0.62, 0.3084, 0.622], ["Y", 0.6748, 0.1549, 0.9746], ["Sc", 0.9041, 0.6143, 0.4531], ["O", 0.8826, 0.2616, 0.4072], ["O", 0.8143, 0.7557, 0.1647], ["O", 0.5108, 0.0031, 0.5202], ["O", 0.3318, 0.512, 0.5157], ["O", 0.9837, 0.0118, 0.2672], ["O", 0.7908, 0.0724, 0.8192], ["O", 0.5514, 0.0095, 0.0156], ["O", 0.5544, 0.2378, 0.8414], ["O", 0.2648, 0.4469, 0.8033], ["Y", 0.7255, 0.3633, 0.4762], ["O", 0.9383, 0.7464, 0.5832], ["Sc", 0.4566, 0.5749, 0.3966], ["Sc", 0.8327, 0.4001, 0.0582], ["O", 0.1896, 0.6333, 0.0587], ["Sc", 0.7182, 0.6259, 0.2541], ["O", 0.0921, 0.1201, 0.7232], ["Sc", 0.0611, 0.7464, 0.72], ["O", 0.1571, 0.847, 0.8362], ["O", 0.2193, 0.9566, 0.4515], ["O", 0.1234, 0.3324, 0.5979], ["Y", 0.2804, 0.3291, 0.4637], ["O", 0.6213, 0.4992, 0.3626], ["O", 0.4436, 0.7123, 0.8099], ["Y", 0.499, 0.1519, 0.6735], ["O", 0.7954, 0.0271, 0.0944], ["O", 0.7923, 0.3154, 0.9012], ["O", 0.4796, 0.2345, 0.084], ["O", 0.39, 0.4134, 0.3062], ["Y", 0.5484, 0.6145, 0.9551], ["O", 0.3296, 0.656, 0.2996], ["O", 0.0156, 0.8077, 0.0427], ["Sc", 0.2019, 0.2774, 0.7469], ["O", 0.2275, 0.1348, 0.16], ["O", 0.0202, 0.5783, 0.7654], ["Sc", 0.3881, 0.0816, 0.0918], ["O", 0.0432, 0.5092, 0.4902], ["O", 0.8142, 0.5173, 0.587], ["O", 0.3075, 0.9644, 0.9768], ["Y", 0.4688, 0.883, 0.8913], ["O", 0.2175, 0.7197, 0.6223], ["O", 0.8763, 0.5232, 0.2927], ["Y", 0.0202, 0.6574, 0.1795], ["O", 0.1367, 0.2146, 0.3842]]}, "structure_after_r2scan": {"lattice_angstrom": [[11.069, 0.139, 0.044], [0.139, 11.091, -0.018], [0.044, -0.018, 11.28]], "sites_fractional": [["Sc", 0.9841, 0.4421, 0.6498], ["O", 0.2138, 0.8791, 0.1896], ["O", 0.0228, 0.7342, 0.3599], ["Y", 0.0212, 0.3703, 0.3093], ["Sc", 0.169, 0.0313, 0.2953], ["Y", 0.6104, 0.8271, 0.4704], ["Y", 0.4013, 0.3459, 0.9365], ["Sc", 0.7893, 0.6755, 0.6942], ["O", 0.9448, 0.5431, 0.0316], ["O", 0.9704, 0.2861, 0.1413], ["O", 0.6913, 0.5219, 0.1023], ["Sc", 0.2093, 0.8086, 0.0171], ["O", 0.4574, 0.9884, 0.2379], ["Y", 0.3314, 0.8834, 0.5839], ["O", 0.4557, 0.7248, 0.5194], ["Y", 0.5607, 0.3734, 0.1992], ["Sc", 0.2899, 0.5106, 0.1694], ["O", 0.65, 0.7831, 0.9738], ["Sc", 0.1297, 0.2311, 0.0378], ["Y", 0.1817, 0.6427, 0.4394], ["O", 0.8857, 0.7974, 0.8017], ["O", 0.7343, 0.5802, 0.8338], ["Y", 0.3707, 0.5762, 0.7007], ["O", 0.1393, 0.5167, 0.2732], ["Y", 0.9017, 0.8849, 0.4064], ["Sc", 0.932, 0.198, 0.8204], ["O", 0.4472, 0.4861, 0.0703], ["O", 0.6924, 0.83, 0.65], ["Y", 0.8134, 0.1536, 0.2571], ["Sc", 0.2003, 0.0225, 0.844], ["Sc", 0.9692, 0.9749, 0.0841], ["O", 0.8937, 0.2844, 0.6649], ["Y", 0.6536, 0.8873, 0.142], ["O", 0.2215, 0.3857, 0.0545], ["Sc", 0.3853, 0.8086, 0.2206], ["Sc", 0.5516, 0.0763, 0.361], ["O", 0.5132, 0.4709, 0.8173], ["Sc", 0.6654, 0.3782, 0.7783], ["O", 0.377, 0.9922, 0.741], ["O", 0.4109, 0.7644, 0.0554], ["Sc", 0.8238, 0.9396, 0.7051], ["O", 0.2729, 0.1919, 0.9006], ["O", 0.7063, 0.9814, 0.3372], ["O", 0.5646, 0.7478, 0.2756], ["O", 0.0548, 0.3236, 0.8706], ["Y", 0.0156, 0.1669, 0.543], ["Y", 0.834, 0.7034, 0.9664], ["O", 0.8992, 0.007, 0.557], ["O", 0.348, 0.244, 0.6242], ["O", 0.7694, 0.7325, 0.4081], ["O", 0.7255, 0.2722, 0.1313], ["O", 0.6291, 0.2329, 0.3493], ["Y", 0.1145, 0.5035, 0.927], ["O", 0.0434, 0.0815, 0.9624], ["O", 0.6208, 0.3048, 0.6215], ["Y", 0.6758, 0.1531, 0.9762], ["Sc", 0.9031, 0.6159, 0.4536], ["O", 0.884, 0.2621, 0.4069], ["O", 0.8135, 0.7524, 0.1635], ["O", 0.5064, 0.0056, 0.5156], ["O", 0.3332, 0.5131, 0.517], ["O", 0.9827, 0.0139, 0.2683], ["O", 0.7929, 0.0727, 0.8176], ["O", 0.5519, 0.0078, 0.0129], ["O", 0.5568, 0.235, 0.8395], ["O", 0.2666, 0.445, 0.8037], ["Y", 0.7245, 0.3636, 0.477], ["O", 0.9363, 0.7483, 0.5837], ["Sc", 0.4551, 0.5752, 0.3967], ["Sc", 0.8336, 0.3987, 0.0568], ["O", 0.1896, 0.6324, 0.0596], ["Sc", 0.7182, 0.6247, 0.2545], ["O", 0.0932, 0.1199, 0.7238], ["Sc", 0.0602, 0.7466, 0.7198], ["O", 0.1566, 0.8452, 0.837], ["O", 0.2156, 0.9566, 0.4508], ["O", 0.124, 0.3311, 0.6011], ["Y", 0.2803, 0.331, 0.4669], ["O", 0.6216, 0.4994, 0.3624], ["O", 0.4409, 0.7096, 0.8117], ["Y", 0.5018, 0.1475, 0.6739], ["O", 0.7955, 0.0256, 0.0959], ["O", 0.7927, 0.313, 0.9029], ["O", 0.4832, 0.2332, 0.0829], ["O", 0.3895, 0.4127, 0.3072], ["Y", 0.5495, 0.6119, 0.957], ["O", 0.3279, 0.6576, 0.2993], ["O", 0.0138, 0.8088, 0.0423], ["Sc", 0.2045, 0.2766, 0.7481], ["O", 0.2251, 0.1358, 0.1586], ["O", 0.0214, 0.5787, 0.765], ["Sc", 0.3883, 0.0819, 0.0888], ["O", 0.0453, 0.5083, 0.4902], ["O", 0.8124, 0.5202, 0.5855], ["O", 0.3069, 0.9626, 0.9767], ["Y", 0.4707, 0.8809, 0.8905], ["O", 0.2162, 0.7212, 0.6206], ["O", 0.8771, 0.5243, 0.2944], ["Y", 0.0173, 0.6584, 0.1801], ["O", 0.1402, 0.2145, 0.3865]]}, "run_times": ["r²SCAN and HSE06 on the channel's crystal in our DFT code (8 atoms): 8 s on 16 vCPUs (Intel Xeon).", "melt, quench and vibrations of the glass with PET-MAD, 6 runs (100 atoms): 1,968 to 2,043 s each on 4 vCPUs (AMD EPYC).", "r²SCAN relaxation of the glass in our DFT code, 6 runs (100 atoms): 74 to 296 s each on 16 vCPUs (AMD EPYC).", "levels of the glass in our DFT code, once with HSE06 and twice with dielectric-dependent PBE0, 6 runs (100 atoms): 212 to 437 s each on 16 vCPUs (AMD EPYC, Intel Xeon).", "melt and quench of the insulator on the channel with PET-MAD, 10 runs (275 atoms): 1,069 to 1,766 s each on 16 vCPUs (AMD EPYC).", "r²SCAN relaxation of the stack in our DFT code, 10 runs (371 atoms): 182 to 312 s each on 16 vCPUs (AMD EPYC, Intel Xeon)."]}